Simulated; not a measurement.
{"material": "amorphous Hf₆₂Sr₂₃Lu₁₅ oxide", "family": "amorphous high-κ oxides", "design": {"base": "Hf", "second": "Lu", "second_percent": 15, "third": "Sr", "third_percent": 23, "fourth": null, "fourth_percent": 0, "nitrogen": 0}, "nominal_atomic_percent": {"Hf": 23.01, "Lu": 5.57, "O": 62.89, "Sr": 8.53}, "method": "One cell of this glass, which learned potentials quenched from the melt and DFT then relaxed. One cell's values scatter about the glass's. Springs kept the hot anions from pairing. So fast a quench leaves more disorder than a real glass has, and the composition may really crystallise or unmix. VASP then calculated the cells in r²SCAN+rVV10 at one k-point, without spin. A cell counts as relaxed if no force is over 0.15 eV/Å. A learned potential proposes how the ions follow a strain or a field, and directions in which it slides are pinned. That can leave one cell's modulus a fifth too high. The moduli are Voigt's averages, an upper bound. Neighbours are counted within 1.32 times the cation's usual distance to its three nearest anions, and their means are over the cations. The mean bond length averages each kind of bond's median. The formation energy is from the elements' crystals and molecules, whose runs had their own cutoff and k-meshes, with no correction. The electrons' responses are plain r²SCAN's. The spectrum is of independent electrons on a finer mesh, with the empty bands raised by HSE06's shift. Tauc's line is fitted where α is 30,000 to 200,000 per cm, and no gap is given where it ends well below the cells' lowest transitions. The index is at 633 nm, from ε∞ in a finite field, with that spectrum's dispersion.", "check_against_measurements": {"summary": "Against measurements on dense films and bulk glasses of oxides and oxynitrides, this method's mean error, and its root-mean-square error in a change, were: density 1% low and 5% (45 cases); Young's modulus 18% low and 21% (29 cases); index 1% high and 3% (34 cases); dielectric constant κ 3% low and 37% (76 cases); Tauc gap 13% low and 23% (31 cases, and 1 with no value). Over amorphous materials of all sorts, they were 1% high and 2% for 50 bond lengths, and 1% high and 13% for 53 coordination numbers. No formation energy or thermal conductivity was compared.", "properties": {"density": {"bar": "met", "least_change_taken_as_resolved": "12%"}, "Young's modulus": {"bar": "missed, with an error in a change of 21% (23% among films), against a bar of 11% and 64% for predicting no change", "least_change_taken_as_resolved": "26%"}, "refractive index": {"bar": "missed, with an error in a change of 4.1% among films, against a bar of 3.5% and 19% for predicting no change", "least_change_taken_as_resolved": "7%"}, "dielectric constant κ": {"bar": "missed, with an error in a change of 37% (45% among films), against a bar of 15% and 90% for predicting no change", "least_change_taken_as_resolved": "57%"}, "Tauc gap": {"bar": "missed, with an error in a change of 23%, against a bar of 9% and 39% for predicting no change", "least_change_taken_as_resolved": "26%"}, "mean bond length": {"bar": "missed, with an error in a change of 2.7% among films, against a bar of 2% and 22% for predicting no change", "least_change_taken_as_resolved": "4%"}, "mean coordination number": {"bar": "missed, with an error in a change of 13% (15% among films), against a bar of 10% and 69% for predicting no change", "least_change_taken_as_resolved": "17%"}}}, "atoms_in_the_cell": {"Hf": 23, "Lu": 6, "O": 64, "Sr": 9}, "density_g_per_cm3": 8.222, "youngs_modulus_gpa": 119.345, "mean_coordination": 6.447, "mean_bond_length_angstrom": 2.263, "formation_energy_ev_per_atom": -3.66, "bulk_modulus_gpa": 103.597, "shear_modulus_gpa": 45.621, "failures": [], "structure_from_the_learned_potential": {"cubic_cell_side_angstrom": 11.251, "positions_angstrom": {"Hf": [[9.718, 0.984, 6.334], [0.792, 5.916, 10.677], [5.757, 6.34, 4.982], [9.502, 4.7, 9.056], [0.754, 8.82, 2.118], [4.012, 1.46, 3.98], [4.556, 9.94, 9.607], [0.389, 6.912, 7.666], [9.107, 7.537, 5.552], [8.934, 4.409, 5.992], [8.247, 5.117, 2.844], [0.524, 9.748, 5.901], [2.996, 0.247, 6.887], [9.552, 10.369, 3.678], [3.191, 5.665, 8.553], [3.008, 4.005, 1.135], [8.609, 7.084, 10.98], [1.177, 9.097, 9.976], [3.967, 1.955, 9.45], [3.597, 10.23, 1.362], [6.7, 7.411, 7.849], [7.827, 1.866, 3.683], [0.366, 5.316, 2.8]], "Lu": [[2.959, 5.015, 4.454], [3.987, 9.096, 4.443], [9.452, 10.99, 0.479], [9.515, 9.488, 8.774], [9.547, 3.15, 0.588], [8.033, 2.028, 9.233]], "O": [[9.731, 10.237, 5.774], [6.128, 9.165, 8.64], [0.338, 9.099, 7.889], [5.906, 2.454, 9.446], [7.454, 6.207, 6.21], [10.898, 10.468, 10.11], [2.999, 0.415, 2.703], [10.167, 2.81, 9.496], [2.705, 9.992, 8.911], [7.694, 1.287, 5.696], [4.54, 0.212, 10.932], [3.076, 1.971, 5.745], [3.749, 3.746, 8.412], [0.469, 5.036, 8.85], [4.903, 4.368, 1.024], [4.68, 0.386, 8.067], [0.892, 7.716, 0.352], [9.948, 5.784, 7.165], [7.811, 3.211, 2.033], [0.946, 4.326, 4.403], [0.844, 4.413, 0.875], [0.595, 0.483, 6.458], [2.968, 2.4, 11.132], [1.899, 7.246, 9.132], [10.064, 9.536, 1.91], [2.469, 5.577, 2.428], [2.297, 1.476, 8.397], [4.139, 8.814, 11.172], [1.706, 10.165, 0.492], [7.665, 3.784, 4.567], [5.86, 1.701, 3.38], [8.159, 1.268, 11.14], [5.683, 8.164, 5.957], [5.106, 9.548, 2.588], [9.806, 1.142, 4.19], [2.081, 5.813, 6.848], [2.508, 9.695, 5.969], [3.995, 6.941, 4.229], [8.841, 0.303, 8.063], [0.235, 7.23, 3.09], [8.576, 9.099, 10.756], [3.132, 3.1, 3.061], [8.073, 3.915, 10.394], [2.685, 8.867, 2.645], [2.854, 5.354, 10.618], [9.365, 5.809, 4.45], [4.528, 11.143, 5.312], [8.395, 8.741, 4.163], [10.064, 4.07, 2.532], [4.839, 4.651, 5.425], [10.026, 5.406, 10.899], [8.369, 8.465, 7.219], [10.235, 2.939, 6.276], [6.706, 6.994, 0.222], [8.895, 6.587, 1.681], [7.939, 6.353, 9.12], [10.723, 1.395, 1.105], [0.377, 10.123, 3.847], [8.099, 0.051, 2.575], [5.015, 6.37, 8.353], [8.024, 3.772, 7.686], [10.561, 7.51, 9.465], [6.584, 6.313, 3.208], [11.087, 7.755, 5.823]], "Sr": [[0.824, 1.352, 10.35], [6.006, 4.99, 10.23], [4.454, 6.924, 1.586], [6.044, 2.033, 0.852], [5.778, 2.975, 6.747], [1.272, 3.277, 6.978], [0.664, 1.836, 3.176], [6.637, 10.454, 6.51], [7.255, 8.677, 2.033]]}}, "structure_relaxed_by_dft": {"cubic_cell_side_angstrom": 11.206, "positions_angstrom": {"Hf": [[9.681, 0.984, 6.308], [0.799, 5.888, 10.635], [5.741, 6.29, 4.946], [9.474, 4.692, 8.997], [0.756, 8.81, 2.101], [3.984, 1.465, 3.985], [4.556, 9.896, 9.555], [0.404, 6.886, 7.61], [9.085, 7.5, 5.511], [8.909, 4.395, 5.948], [8.199, 5.084, 2.821], [0.521, 9.715, 5.863], [2.981, 0.225, 6.876], [9.507, 10.335, 3.647], [3.178, 5.639, 8.519], [2.984, 3.995, 1.156], [8.589, 7.04, 10.926], [1.191, 9.058, 9.929], [3.947, 1.934, 9.428], [3.595, 10.196, 1.35], [6.682, 7.362, 7.796], [7.789, 1.87, 3.659], [0.331, 5.328, 2.806]], "Lu": [[2.914, 5.006, 4.495], [4.012, 9.053, 4.437], [9.385, 10.953, 0.471], [9.466, 9.449, 8.738], [9.539, 3.16, 0.579], [7.993, 2.026, 9.175]], "O": [[9.688, 10.2, 5.743], [6.123, 9.113, 8.601], [0.339, 9.053, 7.853], [5.873, 2.471, 9.404], [7.443, 6.168, 6.166], [10.863, 10.428, 10.068], [2.994, 0.423, 2.687], [10.145, 2.793, 9.44], [2.709, 9.948, 8.839], [7.655, 1.311, 5.684], [4.532, 0.199, 10.903], [3.032, 1.967, 5.74], [3.695, 3.714, 8.386], [0.485, 5.019, 8.799], [4.885, 4.36, 1.05], [4.675, 0.385, 8.054], [0.895, 7.681, 0.353], [9.917, 5.777, 7.117], [7.769, 3.197, 2.011], [0.886, 4.322, 4.408], [0.823, 4.362, 0.876], [0.596, 0.478, 6.449], [2.97, 2.382, 11.123], [1.9, 7.211, 9.093], [10.002, 9.477, 1.893], [2.414, 5.57, 2.43], [2.28, 1.443, 8.394], [4.079, 8.761, 11.098], [1.699, 10.138, 0.488], [7.626, 3.785, 4.535], [5.826, 1.706, 3.374], [8.089, 1.271, 11.09], [5.667, 8.118, 5.927], [5.108, 9.518, 2.557], [9.751, 1.154, 4.185], [2.091, 5.79, 6.787], [2.501, 9.638, 5.941], [3.985, 6.898, 4.2], [8.781, 0.286, 8.017], [0.223, 7.249, 3.105], [8.523, 9.057, 10.703], [3.104, 3.106, 3.076], [8.046, 3.922, 10.345], [2.685, 8.835, 2.639], [2.854, 5.33, 10.59], [9.347, 5.784, 4.403], [4.519, 11.111, 5.314], [8.35, 8.718, 4.148], [10.019, 4.03, 2.541], [4.821, 4.608, 5.417], [10.002, 5.369, 10.852], [8.345, 8.428, 7.169], [10.205, 2.931, 6.272], [6.683, 6.945, 0.229], [8.899, 6.548, 1.668], [7.92, 6.324, 9.069], [10.673, 1.376, 1.125], [0.376, 10.114, 3.82], [8.054, 0.062, 2.546], [5.004, 6.32, 8.297], [7.992, 3.771, 7.644], [10.528, 7.453, 9.429], [6.566, 6.298, 3.172], [11.062, 7.729, 5.778]], "Sr": [[0.823, 1.338, 10.347], [5.976, 4.962, 10.191], [4.413, 6.9, 1.574], [5.994, 2.026, 0.865], [5.752, 2.944, 6.74], [1.259, 3.241, 7.012], [0.648, 1.885, 3.189], [6.651, 10.408, 6.485], [7.243, 8.63, 2.013]]}}, "run_times": ["melt and quench on the learned potential PET-MAD-S 1.6 (with VASP's single points, to correct its pressure), 6 runs (97 to 102 atoms): 6,424 to 10,362 s each on 4 vCPUs (AMD EPYC).", "r²SCAN+rVV10 relaxation in VASP, 6 runs (97 to 102 atoms): 1,576 to 8,681 s each on 16 vCPUs (AMD EPYC).", "r²SCAN response to a field in VASP, 4 runs (97 to 102 atoms): 1,661 to 5,207 s each on 16 vCPUs (AMD EPYC, Intel Xeon).", "r²SCAN+rVV10 force constants in VASP, 4 runs (97 to 102 atoms): 1,204 to 2,211 s each on 16 vCPUs (AMD EPYC).", "r²SCAN+rVV10 elastic constants in VASP, 6 runs (97 to 102 atoms): 1,762 to 3,094 s each on 16 vCPUs (AMD EPYC).", "HSE06 levels in VASP, 4 runs (97 to 102 atoms): 475 to 569 s each on 16 vCPUs (AMD EPYC).", "r²SCAN optical spectrum in VASP, 4 runs (97 to 102 atoms): 787 to 1,160 s each on 16 vCPUs (AMD EPYC)."]}